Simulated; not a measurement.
{"formula": "PtSiBi", "space_group": "R-3m", "property": "optical response and colour of a metal", "method": {"name": "r²SCAN+rVV10", "program": "dft", "known_error": "In our tests on 21 metals, its reflectance near 633 nm missed the measured one by 4 percentage points in the median, but by 19 to 28 in copper, TiN and AuAl₂, and in an earlier test by 38 in VN."}, "notes": ["The spectrum is that of independent particles, without local fields or spin–orbit coupling. The free electrons' damping isn't calculated, but taken as 0.1 eV. The transitions between bands are smeared by 0.1 eV, and their lifetimes, which would smooth peaks and dips, are left out.", "A reflectance is a flat surface's at normal incidence, and the colour is that of its mirror reflection in daylight. They and ε are means over polarisations. The film is free-standing and has that mean ε, and the sunlight is AM1.5G. The sphere is far smaller than the wavelength, and a value for a range is a mean over photon energy. The dip is the lowest clear local minimum from 390 to 750 nm, and its place is only rough.", "Local fields would change ε most for light polarised perpendicular to its layers.", "The lowest plasmon is taken as the first energy at which ε₁ rises through zero with an ε₂ under 2, or under 5 if that zero is sharp. The strongest peak of energy loss can lie far higher. Over 8 eV ε₁ often grazes zero, so the plasmon can be many eV wide, and another zero could have counted. Its energy hasn't been tested against measurement."], "values": {"unscreened_plasma_energy_of_free_electrons_eV": 6.12, "least_unscreened_plasma_energy_over_polarisations_eV": 4.62, "polarisation_of_plasmon_and_onset": "across c", "lowest_plasmon_eV": 17.53, "interband_onset_eV": null, "reflectance_percent": {"450 nm": 59, "550 nm": 57, "633 nm": 59, "650 nm": 59}, "permittivity_at_633_nm": {"ε1": -4.0, "ε2": 19}, "dip_in_reflectance": {"wavelength_nm": 480, "reflectance_percent": 56}, "interband_ε2": {"0.5 eV": 61, "0.75 eV": 33, "1 eV": 20, "1.25 eV": 16, "1.5 eV": 23, "2 eV": 18, "3 eV": 13, "5 eV": 6.2}, "plasmonic_quality_−ε1/ε2_at_633_nm": 0.21, "colour_CIELAB": {"L*": 80, "a*": 2, "b*": -1, "C*": 3}, "sunlight_absorbed_by_an_opaque_piece_percent": 35, "daylight_through_a_10_nm_film_percent": 24, "width_of_hyperbolic_range_eV": 0.0, "absorption_of_a_small_sphere_in_water_um2_per_um3": {"400 to 700 nm": 15, "700 to 1350 nm": 5.4}, "mean_interband_ε2_from_800_to_2500_nm": 27}, "structure": {"cell": {"a": 4.016, "c": 27.624}, "sites": [["Pt", "6c", 0, 0, 0.1093], ["Si", "6c", 0, 0, 0.1969], ["Bi", "6c", 0, 0, 0.3833]], "relaxed_in": "r²SCAN+rVV10", "starting_structure": "a calculated one from the Alexandria database"}, "ground_state": {"method": "r²SCAN+rVV10", "program": "dft", "energy_above_hull_meV_per_atom": 59, "magnetic_order": "none"}, "notes_on_the_results": {"notes": ["The free electrons' plasma energy is 6.12 eV (6.8 across c and 4.6 along c). The plasmon is given for light polarised across c, where the crystal conducts best. That polarisation's ε₁ first rises through zero at 5.11 eV, but with an ε₂ of 5.5 that is too damped to count as a plasmon. The lowest zero that is sharp, or has little loss, is the plasmon at 17.53 eV.", "Up to 8 eV, the mean ε₂ of the transitions between bands has a local peak of 22 at 1.5 eV. For light polarised across c, the ε₂ of the transitions between bands is already over 1 at 0.3 eV, the lowest energy that is looked at, so no onset is given. A clear window, in which it stays under 1 just above the plasmon, is looked for only where the plasmon lies under 5 eV.", "At 633 nm, by axis, ε is −8.0 + 18i across c and 3.9 + 21i along c. Depending on the polarisation, it reflects 62% across c and 52% along c, a contrast of 10 points.", "The absorption of a small sphere of it in water has no strong, clear peak between 0.5 and 5 eV, but rises to 72 μm² per μm³ by 5 eV. The sphere's plasmon needs ε₁ near −3.5 and a small ε₂.", "From 1.30 eV to 2.66 eV, ε₁ is negative for one polarisation and positive for another, and that is the widest of several such stretches. But to count as hyperbolic it has to be larger in size than ε₂ in both, and no such range is 0.05 eV wide. Within that stretch it comes nearest at 2.32 eV, where ε is −6.6 + 16i across c and 6.3 + 21i along c."]}, "run_times": {"this_property": ["r²SCAN+rVV10 single point with independent-particle optics (6 atoms, 578 k-points, 289-point k-mesh for the optics, 85 bands, k·p interpolation between the k-points): 51 s on 4 vCPUs (AMD EPYC)."]}}